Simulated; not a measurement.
{"material": "amorphous Ta₆₀Pb₂₇Bi₁₃ oxide", "family": "optical oxide films and glasses", "design": {"base": "Ta", "second": "Bi", "second_percent": 13, "third": "Pb", "third_percent": 27, "fourth": null, "fourth_percent": 0}, "nominal_atomic_percent": {"Bi": 4.38, "O": 66.27, "Pb": 9.11, "Ta": 20.24}, "method": "One cell of this glass, which learned potentials quenched from the melt and DFT then relaxed. One cell's values scatter about the glass's. Springs kept the hot anions from pairing. So fast a quench leaves more disorder than a real glass has, and the composition may really crystallise or unmix. VASP then calculated the cells in r²SCAN+rVV10 at one k-point, without spin. A cell counts as relaxed if no force is over 0.15 eV/Å. A learned potential proposes how the ions follow a strain or a field, and directions in which it slides are pinned. That can leave one cell's modulus a fifth too high. The moduli are Voigt's averages, an upper bound. Neighbours are counted within 1.32 times the cation's usual distance to its three nearest anions, and their means are over the cations. The mean bond length averages each kind of bond's median. The formation energy is from the elements' crystals and molecules, whose runs had their own cutoff and k-meshes, with no correction. The electrons' responses are plain r²SCAN's. The spectrum is of independent electrons on a finer mesh, with the empty bands raised by HSE06's shift. Tauc's line is fitted where α is 30,000 to 200,000 per cm, and no gap is given where it ends well below the cells' lowest transitions. The index is at 633 nm, from ε∞ in a finite field, with that spectrum's dispersion.", "check_against_measurements": {"summary": "Against measurements on dense films and bulk glasses of oxides and oxynitrides, this method's mean error, and its root-mean-square error in a change, were: density 1% low and 5% (45 cases); Young's modulus 18% low and 21% (29 cases); index 1% high and 3% (34 cases); dielectric constant κ 3% low and 37% (76 cases); Tauc gap 13% low and 23% (31 cases, and 1 with no value). Over amorphous materials of all sorts, they were 1% high and 2% for 50 bond lengths, and 1% high and 13% for 53 coordination numbers. No formation energy or thermal conductivity was compared.", "properties": {"density": {"bar": "met", "least_change_taken_as_resolved": "12%"}, "Young's modulus": {"bar": "missed, with an error in a change of 21% (23% among films), against a bar of 11% and 64% for predicting no change", "least_change_taken_as_resolved": "26%"}, "refractive index": {"bar": "missed, with an error in a change of 4.1% among films, against a bar of 3.5% and 19% for predicting no change", "least_change_taken_as_resolved": "7%"}, "dielectric constant κ": {"bar": "missed, with an error in a change of 37% (45% among films), against a bar of 15% and 90% for predicting no change", "least_change_taken_as_resolved": "57%"}, "Tauc gap": {"bar": "missed, with an error in a change of 23%, against a bar of 9% and 39% for predicting no change", "least_change_taken_as_resolved": "26%"}, "mean bond length": {"bar": "missed, with an error in a change of 2.7% among films, against a bar of 2% and 22% for predicting no change", "least_change_taken_as_resolved": "4%"}, "mean coordination number": {"bar": "missed, with an error in a change of 13% (15% among films), against a bar of 10% and 69% for predicting no change", "least_change_taken_as_resolved": "17%"}}}, "atoms_in_the_cell": {"Bi": 4, "O": 65, "Pb": 9, "Ta": 20}, "density_g_per_cm3": 8.029, "youngs_modulus_gpa": 51.172, "mean_coordination": 5.727, "mean_bond_length_angstrom": 2.171, "formation_energy_ev_per_atom": -2.556, "static_dielectric_constant": 24.101, "refractive_index": 2.206, "tauc_gap_ev": 3.652, "bulk_modulus_gpa": 55.691, "shear_modulus_gpa": 18.997, "electronic_dielectric_constant": 4.623, "hse06_gap_between_levels_at_gamma_ev": 3.997, "failures": [], "structure_from_the_learned_potential": {"cubic_cell_side_angstrom": 11.569, "positions_angstrom": {"Bi": [[7.03, 4.689, 3.898], [7.897, 11.022, 0.059], [8.556, 2.683, 7.11], [2.204, 5.676, 9.463]], "O": [[5.772, 9.369, 4.052], [0.121, 2.143, 7.781], [0.412, 10.571, 10.596], [7.139, 3.57, 5.911], [9.915, 8.469, 5.872], [9.462, 9.872, 1.123], [1.655, 10.626, 5.926], [8.153, 2.222, 0.928], [10.624, 1.192, 11.405], [0.779, 7.903, 5.451], [10.51, 8.078, 3.105], [0.336, 6.075, 0.934], [10.948, 10.44, 4.595], [5.917, 1.124, 0.3], [5.682, 7.069, 6.281], [3.432, 8.704, 3.477], [2.286, 11.246, 8.59], [3.203, 10.113, 10.922], [9.488, 4.833, 11.344], [0.577, 9.859, 1.66], [3.966, 8.872, 6.248], [1.638, 7.809, 10.348], [5.749, 10.716, 10.123], [2.799, 1.277, 6.62], [10.824, 3.341, 1.529], [5.744, 6.717, 3.524], [3.189, 2.216, 4.145], [8.488, 6.582, 4.922], [1.699, 4.121, 5.984], [4.368, 6.357, 8.875], [2.639, 3.483, 8.704], [2.539, 11.292, 3.12], [7.596, 10.112, 6.729], [0.539, 1.52, 4.801], [0.648, 9.152, 8.075], [11.08, 5.745, 5.999], [5.381, 0.636, 2.956], [7.313, 1.059, 8.056], [9.507, 2.951, 9.741], [1.545, 3.772, 2.793], [4.542, 7.595, 0.059], [1.928, 0.933, 0.576], [8.356, 10.571, 9.588], [3.41, 9.078, 8.505], [0.15, 4.873, 9.082], [10.872, 0.37, 2.339], [8.636, 10.135, 3.707], [6.21, 8.695, 8.566], [9.672, 6.831, 9.597], [4.001, 11.215, 5.183], [8.818, 4.831, 7.863], [3.216, 6.369, 4.942], [0.759, 6.076, 3.782], [7.168, 2.412, 3.426], [6.406, 4.188, 1.541], [4.617, 10.104, 1.477], [4.961, 4.026, 4.11], [5.037, 11.258, 7.66], [3.51, 5.451, 1.928], [9.983, 5.327, 3.225], [6.865, 9.182, 0.426], [8.783, 0.854, 5.412], [1.991, 6.456, 7.522], [4.222, 2.772, 1.569], [10.333, 10.735, 7.005]], "Pb": [[4.92, 5.262, 0.184], [3.824, 0.911, 10.68], [10.634, 0.463, 8.96], [5.625, 1.841, 5.182], [7.374, 8.325, 2.784], [9.934, 7.219, 0.221], [2.319, 7.728, 1.631], [8.163, 7.181, 7.168], [10.202, 2.023, 3.754]], "Ta": [[9.923, 4.984, 9.384], [9.023, 10.603, 5.556], [0.401, 0.02, 0.7], [1.783, 9.52, 9.663], [0.141, 9.467, 6.297], [4.398, 10.614, 3.338], [5.009, 9.367, 11.398], [4.776, 7.802, 7.827], [2.175, 0.73, 4.679], [0.093, 4.94, 2.36], [6.199, 2.261, 1.761], [1.507, 6.031, 5.777], [3.468, 3.794, 2.918], [3.374, 10.655, 7.112], [4.598, 7.678, 4.641], [9.645, 2.865, 0.106], [10.336, 6.801, 4.623], [6.842, 10.838, 8.406], [10.498, 9.938, 2.728], [1.761, 2.74, 7.281]]}}, "structure_relaxed_by_dft": {"cubic_cell_side_angstrom": 11.503, "positions_angstrom": {"Bi": [[7.05, 4.681, 3.837], [7.851, 10.976, 0.041], [8.565, 2.675, 7.076], [2.184, 5.628, 9.449]], "O": [[5.748, 9.3, 4.049], [0.051, 2.124, 7.74], [0.401, 10.511, 10.565], [7.146, 3.581, 5.86], [9.834, 8.427, 5.809], [9.47, 9.834, 1.07], [1.625, 10.574, 5.917], [8.09, 2.212, 0.901], [10.574, 1.199, 11.336], [0.775, 7.86, 5.437], [10.482, 8.031, 3.074], [0.381, 6.026, 0.887], [10.872, 10.408, 4.576], [5.888, 1.089, 0.307], [5.637, 7.002, 6.254], [3.401, 8.666, 3.47], [2.274, 11.182, 8.574], [3.186, 10.049, 10.897], [9.446, 4.84, 11.26], [0.614, 9.823, 1.659], [3.913, 8.791, 6.224], [1.59, 7.741, 10.304], [5.754, 10.658, 10.067], [2.773, 1.257, 6.612], [10.756, 3.32, 1.513], [5.717, 6.653, 3.485], [3.177, 2.227, 4.156], [8.413, 6.546, 4.871], [1.688, 4.1, 5.996], [4.365, 6.254, 8.881], [2.601, 3.405, 8.715], [2.516, 11.245, 3.1], [7.496, 10.012, 6.656], [0.521, 1.548, 4.836], [0.604, 9.12, 8.062], [11.005, 5.72, 5.991], [5.338, 0.648, 2.94], [7.315, 1.043, 8.026], [9.42, 2.947, 9.648], [1.522, 3.722, 2.798], [4.522, 7.52, 0.05], [1.938, 1.011, 0.536], [8.339, 10.449, 9.504], [3.38, 9.009, 8.483], [0.157, 4.856, 8.965], [10.828, 0.396, 2.346], [8.584, 10.09, 3.635], [6.145, 8.611, 8.555], [9.622, 6.844, 9.49], [3.976, 11.146, 5.171], [8.71, 4.824, 7.823], [3.19, 6.293, 4.859], [0.746, 6.039, 3.767], [7.184, 2.37, 3.386], [6.387, 4.18, 1.528], [4.645, 10.015, 1.477], [4.971, 4.005, 4.089], [5.012, 11.206, 7.634], [3.467, 5.431, 1.896], [9.914, 5.296, 3.186], [6.859, 9.1, 0.413], [8.692, 0.853, 5.387], [2.069, 6.455, 7.49], [4.197, 2.775, 1.566], [10.212, 10.664, 6.968]], "Pb": [[4.885, 5.193, 0.136], [3.802, 0.945, 10.564], [10.527, 0.403, 8.931], [5.617, 1.873, 5.191], [7.342, 8.249, 2.735], [9.934, 7.264, 0.185], [2.306, 7.665, 1.613], [8.095, 7.15, 7.145], [10.106, 2.048, 3.74]], "Ta": [[9.864, 4.992, 9.306], [8.928, 10.533, 5.496], [0.43, 0.065, 0.708], [1.766, 9.469, 9.635], [0.11, 9.423, 6.275], [4.37, 10.55, 3.319], [4.996, 9.292, 11.314], [4.717, 7.703, 7.81], [2.154, 0.74, 4.673], [0.102, 4.905, 2.326], [6.159, 2.241, 1.758], [1.506, 6.003, 5.759], [3.45, 3.798, 2.93], [3.36, 10.577, 7.071], [4.581, 7.622, 4.612], [9.577, 2.867, 0.076], [10.277, 6.753, 4.583], [6.812, 10.762, 8.343], [10.469, 9.899, 2.705], [1.709, 2.701, 7.274]]}}, "run_times": ["melt and quench on the learned potential PET-MAD-S 1.6 (with VASP's single points, to correct its pressure), 6 runs (97 to 104 atoms): 4,137 to 7,930 s each on 4 vCPUs (AMD EPYC, Intel Xeon).", "r²SCAN+rVV10 relaxation in VASP, 6 runs (97 to 104 atoms): 530 to 2,831 s each on 16 vCPUs (AMD EPYC, Intel Xeon).", "r²SCAN response to a field in VASP, 4 runs (97 to 98 atoms): 1,590 to 2,750 s each on 16 vCPUs (AMD EPYC, Intel Xeon).", "r²SCAN response to a field in VASP (again, by damped steps, as the Born charges had missed their sum rule), 4 runs (97 to 98 atoms): 3,882 to 8,935 s each on 16 vCPUs (AMD EPYC).", "r²SCAN+rVV10 force constants in VASP, 4 runs (97 to 98 atoms): 856 to 1,604 s each on 16 vCPUs (AMD EPYC, Intel Xeon).", "r²SCAN+rVV10 elastic constants in VASP, 6 runs (97 to 104 atoms): 1,126 to 1,821 s each on 16 vCPUs (AMD EPYC).", "HSE06 levels in VASP, 4 runs (97 to 98 atoms): 338 to 464 s each on 16 vCPUs (AMD EPYC).", "r²SCAN optical spectrum in VASP, 4 runs (97 to 98 atoms): 1,024 to 1,396 s each on 16 vCPUs (AMD EPYC)."]}